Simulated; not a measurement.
{"formula": "Rb3As2Br6Cl3", "space_group": "P-3m1", "property": "Bader charges", "method": {"name": "r²SCAN+rVV10, with Bader's analysis of the density", "program": "our DFT code", "known_error": "In our tests on over 100 crystals, our DFT code's and VASP's mean charges of an element differed by 0.01 e in the median, and by about 0.3 e at most, in perchlorates, where our DFT code's match a calculation with all the electrons."}, "notes": ["A Bader charge is not an oxidation state: in a salt it's usually smaller, and in an alloy it also counts how the atoms share the space.", "Our own script averages the atoms' charges, and gives any maximum of the density on a bond between two like atoms of a non-metal or metalloid to those atoms.", "The remaining notes are on the crystal's structure and ground state.", "The gap of a halide in r²SCAN+rVV10 is typically 25 to 35% too narrow, by our tests."], "structure": {"cell": {"a": 7.38, "c": 9.046}, "sites": [["Rb", "1a", 0, 0, 0], ["Rb", "2d", "1/3", "2/3", 0.3087], ["As", "2d", "1/3", "2/3", 0.8184], ["Br", "6i", 0.1696, 0.8304, 0.6696], ["Cl", "3e", 0.5, 0, 0]], "relaxed_in": "r²SCAN+rVV10", "starting_structure": "a calculated one, made by putting other elements into a structure from the Materials Project or the Crystallography Open Database and relaxing it with the learned potential PET-OMat"}, "values": {"mean_charges_e": {"Rb": 0.88, "As": 1.14, "Br": -0.49, "Cl": -0.66}, "mean_basin_volumes_Å3": {"Rb": 28.9, "As": 15.1, "Br": 36.4, "Cl": 30.4}}, "ground_state": {"method": "r²SCAN+rVV10", "program": "our DFT code", "energy_above_hull_meV_per_atom": 2, "magnetic_order": "none"}, "run_times": {"this_property": ["Our DFT code, r²SCAN+rVV10 single point with Bader charges (14 atoms, 100 k-points): 32 s on 4 vCPUs (Intel Xeon)."]}}